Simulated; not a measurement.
{"formula": "ScH3", "space_group": "Fm-3m", "property": "Bader charges", "method": {"name": "r²SCAN, with Bader's analysis of the density", "program": "our DFT code", "known_error": "In our tests on over 100 crystals, our DFT code's and VASP's mean charges of an element differed by 0.01 e in the median, and by about 0.3 e at most, in perchlorates, where our DFT code's match a calculation with all the electrons."}, "notes": ["Sites are numbered by element in the order of the structure's list, and are given only where an element's atoms differ by 0.05 e or more.", "A Bader charge is not an oxidation state: in a salt it's usually smaller, and in an alloy it also counts how the atoms share the space.", "Our own script averages the atoms' charges, and gives any maximum of the density on a bond between two like atoms of a non-metal or metalloid to those atoms.", "Electrons between the atoms, as in an electride, count as an atom's unless the density has a maximum there."], "caution": "The crystal's structure or ground state is in some doubt; see the notes after the results.", "structure": {"cell": {"a": 4.747}, "sites": [["Sc", "4a", 0, 0, 0], ["H", "4b", 0.5, 0.5, 0.5], ["H", "8c", 0.25, 0.25, 0.25]], "relaxed_in": "r²SCAN", "starting_structure": "a calculated one from the Materials Cloud three-dimensional crystals database, as copied in the data set Massive Atomic Diversity"}, "values": {"mean_charges_e": {"Sc": 1.74, "H": -0.58}, "charges_of_unlike_sites_e": {"H1": -0.48, "H2": -0.63}, "mean_basin_volumes_Å3": {"Sc": 9.3, "H": 5.8}}, "ground_state": {"method": "r²SCAN", "program": "our DFT code", "energy_above_hull_meV_per_atom": 114, "magnetic_order": "none"}, "notes_on_the_results": {"notes": ["The remaining notes are on the crystal's structure and ground state.", "The crystal lies 114 meV per atom above another structure of this formula, one built by analogy with a form of YH₃, in space group P6_3cm."]}, "run_times": {"this_property": ["Our DFT code, r²SCAN single point with Bader charges (4 atoms, 20×20×20 k-mesh): 3 s on 4 vCPUs (AMD EPYC)."]}}